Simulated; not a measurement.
{"formula": "Ba2WO3F4", "space_group": "Cc", "property": "spin–orbit splittings at the band edges", "method": {"name": "r²SCAN with spin–orbit coupling", "program": "dft", "known_error": "In our tests on 11 semiconductors with no atom heavier than tellurium, r²SCAN's split-off energies were typically 5% under the measured ones (in Carrier and Wei, arXiv:cond-mat/0403409), while its gaps are usually too narrow, and its spin splittings have had only one test against measurement (Sakano et al., arXiv:1205.3005)."}, "notes": ["The bands, and so the gap, were made self-consistent with spin–orbit coupling, with no atom moved.", "Coordinates of k are in the reciprocal axes of the conventional cell.", "The remaining notes are on the crystal's structure and ground state.", "In a wide-gap oxide of Ti, V, Nb, Ta, Mo or W, the gap in r²SCAN is typically 0 to 15% below the measured edge of absorption, by our tests.", "With spin–orbit coupling a gap in r²SCAN is usually too narrow, so it needn't be nearer the real one than the gap without."], "structure": {"cell": {"a": 11.481, "b": 9.438, "c": 7.186, "beta": 126.06}, "sites": [["Ba", "4a", 0, 0.1181, 0], ["Ba", "4a", 0.2076, 0.3246, 0.6716], ["W", "4a", 0.3827, 0.031, 0.5483], ["O", "4a", 0.0583, 0.4077, 0.1783], ["O", "4a", 0.2833, 0.1835, 0.3929], ["O", "4a", 0.3674, 0.0607, 0.7919], ["F", "4a", 0.0022, 0.1507, 0.3785], ["F", "4a", 0.1886, 0.0834, 0.893], ["F", "4a", 0.32, 0.4628, 0.0567], ["F", "4a", 0.4619, 0.1664, 0.1905]], "relaxed_in": "r²SCAN", "starting_structure": "a calculated one from the Materials Project"}, "values": {"r²SCAN_gap_without_the_coupling_eV": 4.24, "r²SCAN_gap_with_the_coupling_eV": 4.13, "valence_top_at": "near k = (0.67, 0, 0.04)", "conduction_bottom_at": "near k = (0.88, 0.04, −0.04)", "valence_spin_splitting_meV": 1, "conduction_spin_splitting_meV": 24, "conduction_spin_splitting_coefficient_α_eV_Å": 0.24}, "ground_state": {"method": "r²SCAN", "program": "dft", "energy_above_hull_meV_per_atom": 0, "magnetic_order": "none"}, "notes_on_the_results": {"notes": ["Without the coupling, neither edge is a threefold level that lies clear of the other bands, so no split-off energy is given.", "Spins at the valence edge: the band's two branches lie within 1 meV of each other. The edge is a valley away from the k-points at which time reversal makes them meet, so it has no linear coefficient.", "Spins at the conduction edge: the band's two branches lie 24 meV apart. The edge lies 0.120 Å⁻¹ from the zone-boundary point k = (0, 1, 0), where time reversal makes them meet, and 4.8 meV lower than the band there. Near that point they part by 2αk, with a linear coefficient α of 0.24 eV Å roughly along [0 0 1], 0.06 along [0 1 0], and next to nothing at right angles to both. The spins keep mostly to one axis, along [0 1 0]. Their component along it makes up 91% of their squared length, with each direction of k weighted by its splitting squared. By the same measure, Rashba's pattern makes up 64%."]}, "run_times": {"this_property": ["r²SCAN+SOC single point with band energies (20 atoms, 32 k-points, with a search for the band edges over many further k-points): 67 s on 16 vCPUs (AMD EPYC)."]}}